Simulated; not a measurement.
{"formula": "Y3Co8Sn4", "space_group": "P6_3mc", "property": "Bader charges", "method": {"name": "r²SCAN, with Bader's analysis of the density", "program": "our DFT code", "known_error": "In our tests on over 100 crystals, our DFT code's and VASP's mean charges of an element differed by 0.01 e in the median, and by about 0.3 e at most, in perchlorates, where our DFT code's match a calculation with all the electrons."}, "notes": ["Sites are numbered by element in the order of the structure's list, and are given only where an element's atoms differ by 0.05 e or more.", "A Bader charge is not an oxidation state: in a salt it's usually smaller, and in an alloy it also counts how the atoms share the space.", "Our own script averages the atoms' charges, and gives any maximum of the density on a bond between two like atoms of a non-metal or metalloid to those atoms.", "Electrons between the atoms, as in an electride, count as an atom's unless the density has a maximum there.", "The values leave out spin–orbit coupling.", "The remaining notes are on the crystal's structure and ground state.", "r²SCAN puts the magnetic metals Cr, Fe and Co too low in energy beside many of their compounds, so one that has been made can seem unstable, most of all where that element is among its competing phases.", "r²SCAN can give a metal moments that are too large, or that the real one lacks, and can choose the wrong order."], "caution": "The crystal's structure or ground state is in some doubt; see the notes after the results.", "values": {"mean_charges_e": {"Y": 1.63, "Co": -0.38, "Sn": -0.47}, "charges_of_unlike_sites_e": {"Co1": -0.06, "Co2": -0.9, "Co3": -0.29, "Co4": -0.39, "Sn1": -0.91, "Sn2": -0.32}, "mean_basin_volumes_Å3": {"Y": 16.0, "Co": 14.5, "Sn": 23.2}}, "structure": {"cell": {"a": 8.967, "c": 7.362}, "sites": [["Y", "6c", 0.4711, 0.5289, 0], ["Co", "2a", 0, 0, 0.215], ["Co", "2b", "1/3", "2/3", 0.288], ["Co", "6c", 0.0983, 0.9017, 0.9679], ["Co", "6c", 0.1586, 0.8414, 0.675], ["Sn", "2b", "1/3", "2/3", 0.6663], ["Sn", "6c", 0.173, 0.827, 0.2956]], "relaxed_in": "r²SCAN", "starting_structure": "a calculated one from the Materials Project"}, "ground_state": {"method": "r²SCAN", "program": "our DFT code", "energy_above_hull_meV_per_atom": 83, "magnetic_order": "antiferromagnetic", "kind_of_order_is_decided_in_this_method": false}, "notes_on_the_results": {"notes": ["The remaining notes are on the crystal's structure and ground state.", "The magnetic order is undecided, since the lowest states are too close to rank with confidence.", "In its magnetic order, a distortion shifts atoms by up to 0.03 Å, which is averaged out in the structure that is given."]}, "run_times": {"this_property": ["Our DFT code, r²SCAN single point with Bader charges (60 atoms, 126 k-points, spin-polarised): 59 min on 16 vCPUs (AMD EPYC)."]}}